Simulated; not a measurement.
{"formula": "ZrMnAl2", "space_group": "Cmcm", "property": "magnetocrystalline anisotropy and orbital moments", "method": {"name": "r²SCAN with spin–orbit coupling, in the projected form, by second variation, summed by tetrahedra", "program": "dft", "known_error": "On 20 ferromagnetic metals in our tests, given their measured structures and orders, it had the measured easy direction for 16 and the anisotropy constant within a factor of two for 10, but another order can reverse its sign. r²SCAN has no unique form for spins that can tilt. On 60 random magnets with small cells, in the DFT code but with smearing, older PAW data and coarser k-meshes, the spin–orbit part in its multicollinear form, which we trust less, differed from the projected form's by a median of 21%, and had the other sign for 6. In the projected form, second variation came within 10% of self-consistent runs for 56 of the 58 of those that had both."}, "notes": ["The anisotropy field is 2K/M, the magnetic hardness is √(K/μ₀M²), and the bound on the energy product is for a coercivity as large as that field.", "The anisotropy is for 0 K, and includes the dipolar energy. We haven't tested the orbital moments against measurements.", "The remaining notes are on the crystal's structure and ground state.", "r²SCAN can give a metal moments that are too large, or that the real one lacks, and can choose the wrong order."], "values": {"anisotropy_constant_MJ_per_m3": 0.16, "anisotropy_energy_meV_per_magnetic_atom": 0.066, "easy_axis": "b", "hard_axis": "c", "direction_is_clear_of_the_k_point_error": true, "anisotropy_field_T": 0.8, "magnetic_hardness_parameter": 0.9, "bound_on_the_energy_product_kJ_per_m3": 48, "spin_magnetisation_T": 0.49, "orbital_moments_μB": {"spins along b": {"Zr": -0.009, "Mn": 0.018}, "spins along a": {"Zr": -0.018, "Mn": 0.021}}}, "structure": {"cell": {"a": 4.182, "b": 9.891, "c": 6.565}, "sites": [["Zr", "4c", 0, 0.0752, 0.25], ["Mn", "4c", 0, 0.7915, 0.25], ["Al", "8f", 0, 0.3691, 0.0528]], "relaxed_in": "r²SCAN", "starting_structure": "a calculated one from the Alexandria database"}, "ground_state": {"method": "r²SCAN", "program": "dft", "energy_above_hull_meV_per_atom": 70, "magnetic_order": "ferromagnetic"}, "notes_on_the_results": {"notes": ["Spin–orbit coupling is added to the collinear state by second variation. In r²SCAN the spin moments within atomic spheres are Zr −0.25, Mn 3.27 μB.", "The easiest direction is b. Spins along a cost 0.066 meV per magnetic atom more, and along c, the hardest, 0.208. The barrier between the first two is K = 0.156 MJ/m³, to within about 0.008 from the k-points and how they are summed.", "In meV per magnetic atom, the energy along a less that along b is made of +0.088 from spin–orbit coupling in second variation with smearing, +0.003 from removing the smearing and −0.025 from the dipolar fields between the atoms (without a sample's shape). Half the change in each element's spin–orbit energy is Zr +0.112, Mn −0.029, Al +0.008. That splits what two elements cause together equally between them, and would add up to the first part if second order were exact.", "Orbital moments are means over a site's atoms, projected on orthogonalised (Löwdin) atomic orbitals, in second variation, and positive where parallel to the atom's spin.", "The dipolar part is summed over the spin density of the run without spin–orbit coupling. It leaves out each atom's field on itself, taking an atom to be all the points that lie nearest to it. With touching spheres as the atoms, it would be −0.026 meV per magnetic atom, in place of −0.025.", "In its projected form, r²SCAN sees the spin density only along the direction that is being tested, so a tilt of the spins away from that direction has no exchange field.", "The finest k-mesh has 2,400 points. The directions' energies are summed on it by tetrahedra, which have no smearing but converge more slowly with the k-mesh. The density, the spin and orbital moments and the elements' shares have a Gaussian smearing of 0.1 eV. The PAW data and the cutoff, of 528 eV, are the defaults of the DFT code."]}, "run_times": {"this_property": ["r²SCAN single point (8 atoms, 300 k-points, spin-polarised): 16 s on 4 vCPUs (Intel Xeon).", "NumPy and SciPy, dipolar sum over the spin density: 3 s on 4 vCPUs (Intel Xeon).", "r²SCAN single point with force-theorem magnetic anisotropy, continued from the converged state (8 atoms, 300 k-points, 2,400-point k-mesh for the non-self-consistent bands, spin-polarised): 2.1 min on 4 vCPUs (Intel Xeon).", "Together these used 9.6 vCPU-minutes."]}}